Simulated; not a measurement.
{"formula": "MnGa2TeO8", "space_group": "Cmmm", "property": "magnetic ordering temperature, exchange couplings and magnons", "method": {"name": "r²SCAN+U (U = 1.7 eV on Mn) fit to collinear orders' energies, with a classical Monte Carlo", "program": "The DFT code and UppASD 6.0.2", "known_error": "On oxides and fluorides with a U it was mostly too low, and came within a quarter of the measured ordering temperature for 7 of 9 in our first test but only 1 of 11 in a second, where it gave 0.1 to 2 times the measured one, and it was far too high for a ferromagnetic iodide."}, "notes": ["These values belong to the calculated collinear order, which may well not be the real one, and another order would have others.", "The couplings are from the energies of collinear orders, with the relaxed crystal held. 10 runs were made, in cells of up to 24 atoms. The k-meshes have 36 to 45 points.", "They are fitted to E = −Σ J e·e over pairs of unit vectors, so a positive J favours parallel spins. There are 5 couplings, out to 8.6 Å, which take in those of longer bonds. The fit has no separate term for one bond within that reach, at 6.58 Å, so its coupling is either missing or taken in by others. They have as many terms as there are energies, so nothing tests the fit.", "The model leaves out anisotropy, which can hold a collinear order against a small gain.", "The Curie–Weiss temperature is much rougher than an ordering temperature, and can have the wrong sign where couplings compete.", "A coupling's neighbours are the number of such pairs that an atom of its first site has, on average.", "With the same couplings, quantum spins S would have mean-field and Curie–Weiss temperatures (S + 1)/S times as large as these classical ones.", "With a U the couplings and magnons may still be too strong. Classical spins order too low, which can hide that in the temperature.", "The values leave out spin–orbit coupling.", "The remaining notes are on the crystal's structure and ground state.", "In our tests on oxides, the gap in r²SCAN with a U missed measured ones by 0.5 eV on average, and was about as often too wide as too narrow.", "r²SCAN+U can choose the wrong magnetic order, or give one to a crystal that really has none."], "structure": {"cell": {"a": 6.274, "b": 6.585, "c": 5.929}, "sites": [["Mn", "2a", 0, 0, 0], ["Ga", "4l", 0, 0.5, 0.2403], ["Te", "2d", 0, 0, 0.5], ["O", "4g", 0.2985, 0, 0], ["O", "4h", 0.3054, 0, 0.5], ["O", "8n", 0, 0.1883, 0.2505]], "relaxed_in": "r²SCAN+U (U = 1.7 eV on Mn)", "starting_structure": "a calculated one from the Alexandria database"}, "values": {"neel_temperature_K": null, "mean_field_temperature_K": 17, "curie_weiss_temperature_K": -19, "model_keeps_the_order": false, "magnon_bandwidth_meV": null, "mean_spins_with_what_they_induce_μB": {"Mn": 3.0}, "chief_couplings": [{"pair": "Mn–Mn", "distance_Å": 4.55, "neighbours": 4, "spins": "half opposed", "J_meV": -0.12}, {"pair": "Mn–Mn", "distance_Å": 5.93, "neighbours": 2, "spins": "opposed", "J_meV": -0.4}, {"pair": "Mn–Mn", "distance_Å": 6.27, "neighbours": 2, "spins": "opposed", "J_meV": -1.78}, {"pair": "Mn–Mn", "distance_Å": 7.47, "neighbours": 8, "spins": "half opposed", "J_meV": 0.0}, {"pair": "Mn–Mn", "distance_Å": 8.63, "neighbours": 4, "spins": "parallel", "J_meV": 0.0}]}, "ground_state": {"method": "r²SCAN+U", "program": "dft", "energy_above_hull_meV_per_atom": 32, "magnetic_order": "antiferromagnetic"}, "notes_on_the_results": {"notes": ["All of one atom's couplings add up to: Mn +4.37 meV. In such a sum each counts as positive where it favours this order. In the model, parallel spins lie 4.6 meV per spin above this order, with the structure held.", "Cooling periodic samples in UppASD finds nothing that counts as another order, but minimising the model's energy in our own scripts finds a coplanar state, such as a spiral, under 0.01 meV per spin below this order. That gain is 0.2% of that state's energy. In that state the Mn–Mn pairs at 4.55 Å that are parallel in this order have a mean cosine of −0.03, and the Mn–Mn pairs at 4.55 Å that are opposed in this order have a mean cosine of −0.03.", "In a classical Monte Carlo (UppASD) a sample that wasn't shaped for the lower state orders at 5.4 K, against 17 K in mean field. Since that state isn't the collinear order that was calculated, only the mean-field figure, which is nearly the same for both, is given as a value. In one direction the order has next to no stiffness, so the Monte Carlo's figure depends much on the shape of the sample that was simulated, and isn't given as a value."]}, "run_times": {"this_property": ["r²SCAN+U single point, 2 runs (24 atoms, 45 k-points, spin-polarised): 7 to 12 s each on 16 vCPUs (AMD EPYC).", "r²SCAN+U single point, 8 runs (24 atoms, 36 k-points, spin-polarised): 12 to 19 s each on 4 vCPUs (AMD EPYC), summing to 2.2 min.", "UppASD, classical Heisenberg Monte Carlo temperature scan with the model's ground state and spin waves (2 spins and 20 couplings per cell, supercells of some thousands of spins): 37 s on 16 vCPUs (AMD EPYC).", "Together these used 24 vCPU-minutes."]}}